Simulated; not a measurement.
{"formula": "C12H17Cl2NO4", "space_group": "P-1", "property": "Bader charges", "method": {"name": "r²SCAN+rVV10, with Bader's analysis of the density", "program": "our DFT code", "known_error": "In our tests on over 100 crystals, our DFT code's and VASP's mean charges of an element differed by 0.01 e in the median, and by about 0.3 e at most, in perchlorates, where our DFT code's match a calculation with all the electrons."}, "notes": ["Sites are numbered by element in the order of the structure's list, and are given only where an element's atoms differ by 0.05 e or more.", "A Bader charge is not an oxidation state: in a salt it's usually smaller, and in an alloy it also counts how the atoms share the space.", "Our own script averages the atoms' charges, and gives any maximum of the density on a bond between two like atoms of a non-metal or metalloid to those atoms."], "caution": "The crystal's structure or ground state is in some doubt; see the notes after the results.", "values": {"mean_charges_e": {"C": 0.37, "H": 0.11, "O": -1.2, "N": -1.07, "Cl": -0.23}, "charges_of_unlike_sites_e": {"C1": 0.94, "C2": 0.95, "C3": 0.28, "C4": 0.04, "C5": 0.65, "C6": -0.03, "C7": 1.02, "C8": 0.28, "C9": 0.11, "C10": -0.03, "C11": -0.03, "C12": 0.27, "H1": 0.07, "H2": 0.04, "H3": 0.05, "H4": 0.51, "H5": 0.65, "H6": 0.04, "H7": 0.04, "H8": 0.01, "H9": 0.03, "H10": 0.01, "H11": 0.07, "H12": 0.07, "H13": 0.05, "H14": 0.05, "H15": 0.05, "H16": 0.08, "H17": 0.04, "Cl1": -0.26, "Cl2": -0.21}, "mean_basin_volumes_Å3": {"C": 8.4, "H": 5.8, "O": 16.4, "N": 8.4, "Cl": 29.6}}, "structure": {"cell": {"a": 7.501, "b": 9.387, "c": 10.991, "alpha": 101.77, "beta": 107.04, "gamma": 105.47}, "sites": [["C", "2i", 0.0055, 0.4173, 0.2965], ["C", "2i", 0.0342, 0.8038, 0.6127], ["C", "2i", 0.0517, 0.7787, 0.0865], ["C", "2i", 0.0933, 0.7373, 0.7141], ["C", "2i", 0.143, 0.297, 0.5121], ["C", "2i", 0.1462, 0.2249, 0.9035], ["C", "2i", 0.1839, 0.5183, 0.4278], ["C", "2i", 0.24, 0.9179, 0.3309], ["C", "2i", 0.242, 0.4486, 0.5309], ["C", "2i", 0.3211, 0.0731, 0.3108], ["C", "2i", 0.3484, 0.6137, 0.1027], ["C", "2i", 0.385, 0.7664, 0.2013], ["H", "2i", 0.0342, 0.6756, 0.0107], ["H", "2i", 0.1226, 0.8794, 0.0605], ["H", "2i", 0.1018, 0.9047, 0.3482], ["H", "2i", 0.1298, 0.6821, 0.2374], ["H", "2i", 0.12, 0.1172, 0.5701], ["H", "2i", 0.1379, 0.1173, 0.8376], ["H", "2i", 0.2038, 0.3206, 0.8673], ["H", "2i", 0.2108, 0.0954, 0.2341], ["H", "2i", 0.253, 0.2441, 0.0026], ["H", "2i", 0.2579, 0.5175, 0.1245], ["H", "2i", 0.2771, 0.6077, -0.0008], ["H", "2i", 0.3437, 0.9037, 0.4164], ["H", "2i", 0.3665, 0.1645, 0.4043], ["H", "2i", 0.4552, 0.8656, 0.1733], ["H", "2i", 0.4539, 0.0861, 0.2861], ["H", "2i", 0.4798, 0.776, 0.301], ["H", "2i", 0.4911, 0.5989, 0.115], ["O", "2i", 0.0355, 0.5177, 0.7904], ["O", "2i", 0.1125, 0.9404, 0.6158], ["O", "2i", 0.1988, 0.2293, 0.6026], ["O", "2i", 0.2686, 0.6528, 0.437], ["N", "2i", 0.1963, 0.7807, 0.2146], ["Cl", "2i", 0.2956, 0.8525, 0.8589], ["Cl", "2i", 0.4442, 0.558, 0.6746]], "relaxed_in": "r²SCAN+rVV10", "starting_structure": "a measured one from the Crystallography Open Database"}, "ground_state": {"method": "r²SCAN+rVV10", "program": "our DFT code", "energy_above_hull_meV_per_atom": 237, "magnetic_order": "none"}, "notes_on_the_results": {"notes": ["The basins leave out 2% of the cell, where the density is under 0.001 electrons per bohr³.", "The remaining notes are on the crystal's structure and ground state.", "Its volume ends 5% smaller than in the measured structure from which it began. The calculation leaves out thermal and zero-point expansion.", "In our tests on crystals of molecules, so narrow a gap in r²SCAN+rVV10 was typically 25 to 40% narrower than HSE06's, which may itself be too narrow."]}, "run_times": {"this_property": ["Our DFT code, r²SCAN+rVV10 single point with Bader charges (72 atoms, 60 k-points): 25 s on 16 vCPUs (AMD EPYC)."]}}